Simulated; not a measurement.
{"formula": "Na3YPu2S6", "space_group": "C2/m", "property": "band gap", "method": {"name": "HSE06, without phonons or spin–orbit coupling", "program": "dft", "known_error": "We have no test on such magnets, and in our tests on four magnetic dioxides of actinides HSE06 missed the measured gap by 0.3 eV on average."}, "notes": ["The least direct gap is taken within one spin.", "Spin–orbit coupling, which is left out, splits a partly filled f shell, and may change this gap markedly.", "Coordinates of k are in the reciprocal axes of the conventional cell.", "The remaining notes are on the crystal's structure and ground state.", "A partly filled 5f shell has several states in r²SCAN, and a calculation can end in one that is up to 0.1 eV per atom above the lowest, with another gap and another ranking of the magnetic orders.", "r²SCAN puts the filled 5f levels of plutonium too high and the empty ones too low, so the real gap may be much wider than r²SCAN's.", "r²SCAN can choose the wrong magnetic order, or give one to a crystal that really has none."], "caution": "Some of these results are doubtful; see the notes after them.", "structure": {"cell": {"a": 7.048, "b": 12.124, "c": 6.999, "beta": 109.59}, "sites": [["Na", "2a", 0, 0, 0], ["Na", "4g", 0, 0.3336, 0], ["Y", "2d", 0, 0.5, 0.5], ["Pu", "4h", 0, 0.1669, 0.5], ["S", "4i", 0.2487, 0, 0.7291], ["S", "8j", 0.2406, 0.3359, 0.7307]], "relaxed_in": "r²SCAN", "starting_structure": "a calculated one from the Alexandria database"}, "values": {"band_gap_eV": 2.01, "gap_type": "indirect", "valence_top_at": "Γ", "conduction_bottom_at": "zone-boundary point k = (0, 1, 0)", "least_direct_gap_eV": 2.43, "least_direct_gap_at": "Γ", "band_gap_with_spin_orbit_eV": null}, "ground_state": {"method": "r²SCAN", "program": "dft", "energy_above_hull_meV_per_atom": 0, "band_gap_eV": 0.68, "band_gap_with_spin_orbit_eV": 0.68, "magnetic_order": "ferromagnetic", "kind_of_order_is_decided_in_this_method": false}, "notes_on_the_results": {"notes": ["Both edges belong to the majority spin.", "HSE06's state is the lower of two that were found with the d or f orbitals filled differently, by 113 meV per atom.", "HSE06 with spin–orbit coupling isn't set up here for magnets. The change that the coupling makes in r²SCAN would leave a gap of 2.00 eV, but what it does to this partly filled shell there needn't hold in HSE06.", "The remaining notes are on the crystal's structure and ground state.", "The ground state's moments on plutonium are the spins alone, without the orbital moments that spin–orbit coupling brings. The real moments on plutonium, and their order, may be quite different, or they may vanish.", "The magnetic order is undecided, since the lowest states are too close to rank with confidence.", "The gap depends on the order: in r²SCAN and on the same k-points, another state, with opposed spins and no net moment, has a gap that is 0.23 eV wider."]}, "run_times": {"this_property": ["HSE06 single point with band energies, 2 runs (12 atoms, 3×3×3 k-mesh, bands at 5 k-points, spin-polarised): 4.7 to 7.2 min each on 16 vCPUs (Intel Xeon).", "PBEsol+U single point, 2 runs (12 atoms, 12 k-points, spin-polarised): 8 to 24 s each on 4 vCPUs (Intel Xeon).", "PBEsol+U search for the lowest filling of the orbitals (12 atoms, 12 k-points, spin-polarised, light settings): 79 s on 4 vCPUs (Intel Xeon).", "Together these used 3.3 vCPU-hours."]}}